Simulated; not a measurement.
{"formula": "YScCF2", "space_group": "P3m1", "property": "Raman spectrum", "method": {"name": "harmonic modes at Γ, from force constants, Born charges and Raman tensors by perturbation theory in r²SCAN, with Placzek's formula for a powder's areas at 532 nm and 300 K, off resonance", "program": "The DFT code, with our own scripts for the modes, their symmetries and their areas", "known_error": "In our tests on 40 insulators, half of 110 measured Raman lines were met within 1.4%, and nine in ten within 7%; the line of largest area was the one that is measured strongest in 8 of 10 crystals (whose spectra we took from memory), and no efficiency was set against a measured one."}, "notes": ["Strongest means of largest area. Widths aren't calculated, and a narrow line may stand taller.", "Only a few kinds of bond are examined in naming a mode's motion, so it may also stretch others.", "Stability away from Γ wasn't calculated.", "The remaining notes are on the crystal's structure and ground state.", "The gap in r²SCAN is typically 20 to 30% too narrow, by our tests."], "caution": "Some of these results are doubtful; see the notes after them.", "structure": {"cell": {"a": 3.522, "c": 6.194}, "sites": [["Y", "1a", 0, 0, 0], ["Sc", "1b", "1/3", "2/3", 0.4204], ["C", "1c", "2/3", "1/3", 0.2208], ["F", "1a", 0, 0, 0.5801], ["F", "1b", "1/3", "2/3", 0.8148]], "relaxed_in": "r²SCAN", "starting_structure": "a calculated one from the Open Quantum Materials Database"}, "values": {"lines_allowed_by_symmetry": 8, "strongest_line_cm-1": 283, "strongest_line_percent_of_area": 54, "strongest_line_efficiency_1e-9_per_cm_per_sr": 1200, "total_efficiency_1e-9_per_cm_per_sr": 2300, "lines": [{"frequency_cm-1": 164, "symmetry": "E", "area_percent_of_strongest": 17, "kinetic_energy_and_motion": "Sc 63%, Y 34%"}, {"frequency_cm-1": 210, "symmetry": "A1", "area_percent_of_strongest": 11, "kinetic_energy_and_motion": "F 73%, Y 22%; stretches Y–F"}, {"frequency_cm-1": 223, "symmetry": "E", "area_percent_of_strongest": 9, "kinetic_energy_and_motion": "F 70%; stretches Sc–F"}, {"frequency_cm-1": 283, "symmetry": "A1", "area_percent_of_strongest": 100, "kinetic_energy_and_motion": "Sc 44%, F 40%, Y 16%; stretches Sc–F"}, {"frequency_cm-1": 343, "symmetry": "E", "area_percent_of_strongest": 5, "kinetic_energy_and_motion": "F 97%; stretches Y–F"}, {"frequency_cm-1": 394, "symmetry": "E", "area_percent_of_strongest": 6, "kinetic_energy_and_motion": "C 89%"}, {"frequency_cm-1": 422, "symmetry": "A1", "area_percent_of_strongest": 38, "kinetic_energy_and_motion": "F 61%, Sc 26%"}, {"frequency_cm-1": 585, "symmetry": "A1", "area_percent_of_strongest": "<1", "kinetic_energy_and_motion": "C 92%"}], "optical_modes_by_where_symmetry_allows_them": {"Raman and infrared": "4A1 + 4E"}, "mean_electronic_permittivity": 6.43}, "ground_state": {"method": "r²SCAN", "program": "dft", "energy_above_hull_meV_per_atom": 61, "magnetic_order": "none"}, "notes_on_the_results": {"notes": ["In the vibration at 283 cm⁻¹, with the largest move of an atom taken as 0.1 Å, the first-order changes of length include +0.01 to +0.18 Å for Sc–F (2.26 to 2.44 Å long, and changing most at 2.44), −0.03 to +0.10 Å for Y–F (2.33 to 2.60 Å long, and changing most at 2.60), −0.04 Å for Sc–C (2.38 Å long) and −0.02 Å for Y–C (2.45 Å long).", "For the three strongest lines, the sites with at least 15% of the kinetic energy are: Sc (44%), F2 (29%) and Y (16%) in the A1 line at 283 cm⁻¹; F1 (32%), F2 (29%) and Sc (26%) in the A1 line at 422 cm⁻¹; Sc (63%) and Y (34%) in the E line at 164 cm⁻¹. An element's sites are numbered in the structure's order.", "With a least direct gap of only 1.70 eV in r²SCAN, the Raman strengths are rough, and in our test a gap of 1.2 eV gave ZnO the wrong strongest line. They grow fast as a gap narrows, so any error in the gap shows in them, and a laser of 2.33 eV that is near the real gap, or above it, gives other strengths, by resonance.", "Polar modes are given at their transverse frequencies, with only the Raman area that is scattered within about 15 cm⁻¹ of those. Their longitudinal and oblique waves scatter at other frequencies, up to 628 cm⁻¹, and are left out of the lines, the total and the shares."]}, "run_times": {"this_property": ["r²SCAN DFPT Γ-point phonons, permittivity and Born charges with their ground state (5 atoms, 243 k-points, further k-points of its own for the field's response): 58 s on 4 vCPUs (Intel Xeon).", "r²SCAN DFPT Raman tensors and χ⁽²⁾ with their ground state (5 atoms, 196 k-points, 726-point k-mesh for the density and further k-points of its own for the field's response): 32 s on 16 vCPUs (AMD EPYC).", "Together these used 12 vCPU-minutes."]}}